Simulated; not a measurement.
{"formula": "Mg5In6Ga", "space_group": "Immm", "property": "orbital make-up of the electronic states", "method": {"name": "r²SCAN, with Löwdin's projections of the states", "program": "our DFT code", "known_error": "In our tests on 61 crystals, our DFT code and VASP agreed within 0.05 eV on a centre and 1 point on a share nine times in ten, but another choice of orbitals often changes a share by 10 to 60% of itself, and typically moves a centre by 0.1 eV, or by 0.3 for an early metal's d and 0.7 for a metal's p."}, "notes": ["Our DFT code projects the states on free atoms' orbitals, made orthogonal by Löwdin's method, and our own script averages over energy, so counts and shares are approximate.", "A shell's centre is the mean energy of the middle 80% of its filled states, over all its element's atoms, and its marks are the means around their 10% and 90% points. Its count includes its share of the bonds, so a formally empty shell has one too.", "Energies are from the Fermi level, and states are counted down to −17 eV. A shell may have gaps between its marks, so its centre is a mean and needn't be a level. Weight in a distant band can pull a mark far out, and the centre too.", "Densities of states are of both spins, and are converged to about 5%, except beside narrow peaks and in dips. Those at the Fermi level are averaged over about 0.1 eV, so beside a steep edge they take in its tail.", "The rest of the states lies in shells that aren't named, such as most elements' outer s, or in no orbital, as between the atoms. Most metals' empty p shells aren't projected on, so their neighbours' counts and shares take in part of that weight.", "These states are calculated without spin–orbit coupling, which would split In 5p."], "values": {"filled_shells": {"In 5s": {"electrons_per_atom": 1.4, "centre_eV": -5.32, "lower_mark_eV": -8.6, "upper_mark_eV": -1.3}, "In 5p": {"electrons_per_atom": 2.6, "centre_eV": -3.16, "lower_mark_eV": -7.2, "upper_mark_eV": -0.6}, "Ga 4s": {"electrons_per_atom": 1.5, "centre_eV": -5.15, "lower_mark_eV": -8.9, "upper_mark_eV": -0.9}, "Ga 4p": {"electrons_per_atom": 2.1, "centre_eV": -3.47, "lower_mark_eV": -7.6, "upper_mark_eV": -0.7}}, "states_at_the_fermi_level_per_eV_per_atom": 0.36, "mean_states_per_eV_per_atom_in_ranges_from_the_fermi_level": {"−1.5 to 0 eV": 0.37, "−0.3 to 0 eV": 0.36, "0 to 0.3 eV": 0.36, "0 to 1.5 eV": 0.39}, "shares_at_the_fermi_level_percent": {"In 5p": 53, "In 5s": 15, "Ga 4p": 7, "Ga 4s": 3, "the rest": 21}, "states_at_the_fermi_level_per_eV_per_atom_of_its_element": {"In 5s": 0.1, "In 5p": 0.38, "Ga 4s": 0.15, "Ga 4p": 0.31}}, "structure": {"cell": {"a": 4.523, "b": 8.858, "c": 13.512}, "sites": [["Mg", "2a", 0, 0, 0], ["Mg", "4i", 0, 0, 0.347], ["Mg", "4j", 0.5, 0, 0.1729], ["In", "4h", 0, 0.26, 0.5], ["In", "8l", 0, 0.2465, 0.1675], ["Ga", "2d", 0.5, 0, 0.5]], "relaxed_in": "r²SCAN", "starting_structure": "a calculated one from the Alexandria database"}, "ground_state": {"method": "r²SCAN", "program": "our DFT code", "energy_above_hull_meV_per_atom": 27, "magnetic_order": "none"}, "notes_on_the_results": {"notes": ["Within 1.5 eV of the Fermi level the density of states, per eV and atom and averaged over about 0.1 eV, is highest (0.45) at +1.25 eV. Within 1.5 eV of the Fermi level it is lowest (0.35) at −0.90 eV."]}, "run_times": {"this_property": ["Our DFT code, r²SCAN single point with density of states (12 atoms, 9×9×9 k-mesh, 16×16×16 k-mesh for the density of states): 67 s on 16 vCPUs (AMD EPYC)."]}}